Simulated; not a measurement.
{"formula": "Zr2SbSe2", "space_group": "R-3m", "property": "electric field gradients and quadrupole couplings", "method": {"name": "r²SCAN+rVV10", "program": "dft", "known_error": "In our tests on 74 crystals, 83 quadrupole couplings of various elements lay typically 10% from the measured ones, and within 25% four times in five, though small ones can be far off."}, "notes": ["The gradients are for atoms at rest. Vzz is the tensor's principal value of largest size. A coupling is the size of eQVzz/h, for the isotope's tabulated quadrupole moment Q (Stone, IAEA, INDC(NDS)-0833, 2021).", "Spin–orbit coupling is left out, which can move the gradients at and beside Sb. In our tests it moved some heavy elements' by next to nothing, and Bi's in Bi₂Se₃ by over half."], "caution": "Some of these results are doubtful; see the notes after them.", "structure": {"cell": {"a": 3.904, "c": 28.926}, "sites": [["Zr", "6c", 0, 0, 0.3968], ["Sb", "3a", 0, 0, 0], ["Se", "6c", 0, 0, 0.2187]], "relaxed_in": "r²SCAN+rVV10", "starting_structure": "a guess, made by putting other elements into a structure that a learned potential had relaxed, and scaling its cell"}, "values": {"sites": {"Zr": {"Vzz_1e21_V_per_m2": 0.32, "asymmetry": 0.0, "isotope": "91Zr", "quadrupole_coupling_size_MHz": 1.35, "highest_NQR_line_MHz": 0.404}, "Sb": {"Vzz_1e21_V_per_m2": -6.2, "asymmetry": 0.0, "Vzz_axis": "along c", "isotope": "121Sb", "quadrupole_coupling_size_MHz": 81.4, "highest_NQR_line_MHz": 24.4}, "Se": {"Vzz_1e21_V_per_m2": 0.68, "asymmetry": 0.0}}}, "ground_state": {"method": "r²SCAN+rVV10", "program": "dft", "energy_above_hull_meV_per_atom": 140, "magnetic_order": "none"}, "notes_on_the_results": {"notes": ["By Löwdin's projections, Sb's p orbital along the axis of Vzz holds 1.33 electrons, and the two across it 1.28 each on average. These counts move charge from anions to cations, so they compare only between sites with like neighbours, and to about 0.03 electron. In our tests an imbalance of under 0.2 electron followed the gradient poorly.", "At Zr and Se, a coarser mesh of k-points may change the gradient by up to a quarter, or by 0.04 × 10²¹ V/m² where it is small."]}, "run_times": {"this_property": ["r²SCAN+rVV10 single point with electric field gradients, 2 runs (5 atoms): 7 s (2,000 k-points) and 10 s (3,888 k-points) on 16 vCPUs (AMD EPYC).", "r²SCAN+rVV10 single point (5 atoms, 784 k-points): 15 s on 4 vCPUs (AMD EPYC).", "Together these used 5.5 vCPU-minutes."]}}